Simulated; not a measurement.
{"formula": "ZrMn2P2", "space_group": "I4/mmm", "property": "magnetic moments under pressure", "method": {"name": "r²SCAN, from cells of slightly less and more volume with the shape and atoms relaxed, at 0 K", "program": "dft", "known_error": "In our tests of r²SCAN on three strongly magnetic metals, the net moment's fall with pressure was within 12% of the measured one in two of them, but three times too small in YFe₂, and in 29 crystals whose d ln m/d ln V was 1 or more, another meta-GGA found no magnetic order in half, and typically differed by a factor of two in the rest."}, "notes": ["r²SCAN can give V, Cr or Mn moments that are too large, or that the real metal lacks, and may then make it far too soft. In one test, on ten metals in which a third or more of the atoms were of those elements and had at least 1 μB, three bulk moduli were 24 to 43% below the measured ones, and the rest within 18%.", "The remaining notes are on the crystal's structure and ground state.", "r²SCAN can give a metal moments that are too large, or that the real one lacks, and can choose the wrong order."], "caution": "The crystal's structure or ground state is in some doubt; see the notes after the results.", "structure": {"cell": {"a": 3.736, "c": 9.761}, "sites": [["Zr", "2a", 0, 0, 0], ["Mn", "4d", 0, 0.5, 0.25], ["P", "4e", 0, 0, 0.3818]], "relaxed_in": "r²SCAN", "starting_structure": "a calculated one from the Alexandria database"}, "values": {"log_moment_slope_with_log_volume": 3.19, "hydrostatic_bulk_modulus_GPa": 126}, "ground_state": {"method": "r²SCAN", "program": "dft", "energy_above_hull_meV_per_atom": 171, "magnetic_order": "antiferromagnetic"}, "notes_on_the_results": {"notes": ["With 2% less and more volume (steps of 0.02 in ln V), and the shape and atoms relaxed, in the same magnetic order, the pressure changes by +2.77 and −2.29 GPa, which is a bulk modulus of 126 GPa. Each 1% of volume changes a by 0.21% and c by 0.58%.", "The integral of the spin density's size, which is 1.01 μB per atom, changes by −6.24% when squeezed and by +6.54% when stretched, so d ln m/d ln V is 3.19.", "The remaining notes are on the crystal's structure and ground state.", "In its magnetic order, a distortion strains the crystal by up to 2.6%, which is averaged out in the structure that is given."]}, "run_times": {"this_property": ["r²SCAN relaxation in a fixed cell, 6 runs (10 atoms, 672 k-points, spin-polarised): from 13 s (2 steps) to 27 s (3 steps) on 16 vCPUs (AMD EPYC), summing to 1.9 min."]}}